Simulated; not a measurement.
{"formula": "Sc3Ga5O12", "space_group": "Ia-3d", "property": "point defect", "of": {"defect": "N on O's site"}, "method": {"name": "r²SCAN supercell at one k-point, searched from several starting structures in PBEsol, relaxed in VASP, given its energies by single points in our DFT code, corrected for its size, and set against HSE06's band edges", "program": "VASP 6.6.1 for the supercells' structures, with our DFT code for their energies, our DFT code for the band edges and the permittivity, and pydefect 0.10.1 for the correction", "known_error": "Twenty-four acceptors' levels were 0.26 eV from measured ones on average, and mostly too deep; formation energies were 0.5 eV off for Schottky and Frenkel pairs, nearly all in halides, and a like calculation of neutral oxygen vacancies was 0.8 eV off. All those tests but the oxygen vacancies' had VASP's energies for the supercells, and not our DFT code's. The cells weren't relaxed again in our DFT code, which would usually change the energies only slightly. A capture's relaxation and emission peak are more sensitive to that."}, "notes": ["No charge more positive than +3 was calculated, though it may reach one, so a level may be missing, and the formation energy too high. Each charge's spin was chosen at a k-point that splits degenerate levels, and in PBEsol unless another came close there, so a higher one may be the true one. Only the nearest neighbours are listed, so longer bonds may be left out. HSE06 often makes so wide a gap too narrow, by a few tenths of an eV or, in the widest, by over 2 eV, so levels may lie further from one edge or both than is given, and one just inside the true gap may be missed. The edges' error also passes into the formation energies of charged states, and of those with a shallow or localised carrier.", "The remaining notes are on the crystal's structure and ground state.", "The gap in r²SCAN is typically 20 to 30% too narrow, by our tests."], "caution": "Some of these results are doubtful; see the notes after them.", "values": {"host_band_gap_eV": 5.45, "stable_charges": null, "transition_levels": [{"charges": "+3/+2", "above_valence_band_eV": null, "below_conduction_band_eV": null}, {"charges": "+2/+1", "above_valence_band_eV": null, "below_conduction_band_eV": null}, {"charges": "+1/-1", "above_valence_band_eV": 2.19, "below_conduction_band_eV": 3.26}], "formation_energy_with_fermi_level_at_valence_band_top_eV": {"+3": null, "+2": null, "+1": null, "0": 2.88, "-1": 5.02}, "formation_energy_with_fermi_level_in_mid_gap_eV": 2.29, "growth_for_these_energies": {"favours_the_defect": "most", "chemical_potentials_from_elements_at_0_K_eV": {"N": -1.03, "O": -3.29}, "in_equilibrium_with": ["the phases into which the crystal would decompose, in its place", "N₂ gas at 1000 K and 1 bar", "solid Ga₂O₃ from the Materials Project", "solid GaN from the Materials Project"]}, "unpaired_electrons": {"+3": null, "+2": null, "+1": null, "-1": 0}, "capture_of_a_carrier": {"charge_before": 0, "captures": "electron", "zero_phonon_line_eV": 3.31, "relaxation_energy_eV": 1.43, "mean_phonon_energy_meV": 49, "huang_rhys_factor": 29.3, "classical_barrier_to_nonradiative_capture_eV": 0.62, "emission_peak_if_radiative_eV": 1.88, "emission_width_at_300_K_eV": 0.72}}, "structure": {"cell": {"a": 11.95}, "sites": [["Sc", "24c", 0.125, 0, 0.25], ["Ga", "16a", 0, 0, 0], ["Ga", "24d", 0.375, 0, 0.25], ["O", "96h", 0.0242, 0.0596, 0.6519]], "relaxed_in": "r²SCAN", "starting_structure": "a calculated one from the Alexandria database"}, "ground_state": {"method": "r²SCAN", "program": "our DFT code", "energy_above_hull_meV_per_atom": 51, "magnetic_order": "none"}, "notes_on_the_results": {"notes": ["Charges from +3 to −1 were calculated, in a supercell of 80 atoms whose images lie 10.3 Å apart. There, at one mean-value k-point, away from Γ, VASP relaxed 16 defect structures with PBEsol, and then, with r²SCAN, the best at each charge that the defect held. A relaxation stops, often at its first step in the second functional, once it is predicted to gain under 4 meV more in the first or 8 meV in the second, and that gain is counted. One that runs out of steps may have up to 50 meV left. The size correction (after Kumagai and Oba) uses a static permittivity of 21.", "Aligned by the mean electrostatic potential, HSE06's valence-band top lies 0.73 eV below r²SCAN's, and its conduction-band bottom 0.48 eV above r²SCAN's, whose gap is 4.23 eV with the supercell's settings. Unless it is said below, a deep level stays put while those edges move, so its depth changes by that edge's shift.", "The formation energies and levels are from single points in our DFT code with r²SCAN, at the same k-point, on the structures that VASP relaxed: the perfect cell's and the defect's at charges of +3, +2, +1, 0 and −1. The elements' energies are our DFT code's too, as the chemical potentials are. The structures, the spins, the orbitals that decide which states count and the relaxation that follows a capture are VASP's. So are r²SCAN's own gap and band edges above, and the energy by which the perfect crystal traps a carrier, which therefore compares only roughly with the energies here.", "The level (+1/−1) takes more than one electron at once, but there the charge 0 lies 0.05 eV higher, so near that a negative U isn't shown.", "At a charge of −1, it has 2 Ga at 1.83 to 1.94 Å and 2 Sc at 2.15 Å, where O had 2 Ga at 1.83 to 1.97 Å and 2 Sc at 2.25 to 2.32 Å. At a charge of +1, it has 1 O at 1.53 Å, 2 Ga at 1.88 to 2.08 Å and 1 Sc at 2.17 Å, where O had 2 Ga at 1.83 to 1.97 Å and 2 Sc at 2.25 to 2.32 Å (of which 1 Sc is now 3.06 Å away), and lies 0.7 Å off the site. At a charge of +2, with one unpaired electron and 64% of the atoms' spin on one N, it has 1 O at 1.40 Å and 2 Ga at 1.91 to 2.08 Å, where O had 2 Ga at 1.83 to 1.97 Å and 2 Sc at 2.25 to 2.32 Å (of which 2 Sc are now 2.60 to 3.10 Å away), and lies 0.7 Å off the site, and one O atom has moved 0.9 Å towards the defect's site. At a charge of +3, with two unpaired electrons and 76% of the atoms' spin on one N and one O, it has 1 O at 1.30 Å and 1 Ga at 2.02 Å, where O had 2 Ga at 1.83 to 1.97 Å and 2 Sc at 2.25 to 2.32 Å (of which 2 Sc are now 2.54 to 3.19 Å away and 1 Ga is now 2.33 Å away), and lies 0.8 Å off the site, and one O atom has moved 0.9 Å towards the defect's site.", "These energies put the crystal 51 meV per atom above its competing phases of other formulas, so it is taken as level with them, which narrows the chemical potentials' range or fixes them.", "At a charge of 0 the defect can capture an electron from the conduction-band bottom, which frees 3.31 eV. The atoms then move, by 2.9 amu^½ Å in mass-weighted distance, and give 1.43 eV to phonons, so the emission peaks at 1.88 eV. Of that relaxation, 0.39 eV is the correction for the cell's size, mostly for the ions' polarisation beyond it. The motion and its forces are only those within the cell. By the forces that set off that motion, the phonons' mean energy is 49 meV, and so the Huang–Rhys factor is 29. That makes the band 0.62 eV wide at half its height in the cold, and 0.72 eV at 300 K. The two states' parabolas cross 0.62 eV up, which is the classical barrier to capture without light. Any error in HSE06's gap passes into these energies. This capture is at the level (0/−1), 2.13 eV above the valence-band top and 3.31 eV below the conduction-band bottom. That isn't among the levels above, since the state at a charge of 0 misses being stable by 0.05 eV where it comes nearest. In that state, with one unpaired electron and 70% of the atoms' spin on one N, it has 2 Ga at 1.86 to 1.97 Å and 2 Sc at 2.18 to 2.69 Å, where O had 2 Ga at 1.83 to 1.97 Å and 2 Sc at 2.25 to 2.32 Å, and lies 0.3 Å off the site. Stiff modes rule the phonons' mean energy, so the Huang–Rhys factor is a lower bound. The electron is taken from its band's edge, though by this method it first traps itself in this crystal, by 0.24 eV, which would lower the zero-phonon line by as much. In our tests in GaN, this method's emission peaks were 0.15 to 0.9 eV too low.", "N₂ and O₂ are taken as no richer than at 1000 K and 1 bar, and all else is at 0 K. With the Fermi level near enough to the valence-band top, or less than 0.43 eV below the conduction-band bottom, its energy is below zero, so it would form until it had pushed the Fermi level back. No growth is in equilibrium with so unstable a crystal. Its own atoms' chemical potentials are on average 0.05 eV higher than those that are used, and one element's may be many times that, which would shift the formation energies, but not the levels.", "With two or more holes, this defect may have a lower structure than the search found, since the atoms around it can then bond or move in more ways than were tried. So the values that this is likeliest to change aren't given, and the others are for the structures that were found."]}, "run_times": {"this_property": ["Our DFT code, r²SCAN single point (80 atoms, 3×3×3 k-mesh): 19 s on 4 vCPUs (Intel Xeon 6975P-C).", "Our DFT code, HSE06 single point (80 atoms, 2×2×2 k-mesh): 4.2 min on 16 vCPUs (Intel Xeon).", "Our DFT code, r²SCAN single point with band energies (80 atoms, 3×3×3 k-mesh, bands at 4 k-points): 25 s on 4 vCPUs (Intel Xeon 6975P-C).", "Our DFT code, r²SCAN DFPT Γ-point phonons, permittivity and Born charges with their ground state (80 atoms, 3×3×3 k-mesh, further k-points of its own for the field's response): 11 s on one H100 GPU.", "pydefect, finite-size charge corrections, 19 runs: 2 to 3 s each on 4 vCPUs (AMD EPYC), summing to 45 s.", "Our DFT code, r²SCAN single point, 6 runs (80 atoms, 1 k-point): from 23 s (charged cell) to 42 s (spin-polarised, charged cell) on 4 vCPUs (Intel Xeon), summing to 3.3 min.", "Its runs, timed or not, include those on the perfect crystal, and any on an element, but not those behind its hull of competing phases."]}}